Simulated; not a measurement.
{"formula": "OsSe2", "space_group": "Pa-3", "property": "relaxed structure and ground state", "method": {"name": "B3LYP", "program": "dft", "in_general": "The crystal is relaxed with density functional theory in a plane-wave PAW code, using B3LYP, a hybrid functional that was fitted to molecules, with a fifth of exact exchange, with spin. DFT starts from a learned potential's guess (PET-MAD or PET-OMat) where that lies near the starting structure, and from the starting structure too where the guess goes far. A few collinear magnetic orders are tried wherever a moment survives, and the relaxation keeps the starting symmetry unless such an order lowers it. All this is at 0 K, for perfectly ordered crystals, without zero-point energy, spin–orbit coupling, a Hubbard U or long-range dispersion forces. Here r²SCAN relaxes each crystal first and searches its magnetic orders. B3LYP then relaxes it again on a coarser k-mesh, and its energy is corrected to the usual mesh by the change that r²SCAN shows between the two. In HSE06, where we tested it, that leaves an error of about 2 meV per atom in an insulator, and up to 20 in a metal. Where both functionals give a crystal no moments and a gap of over 0.15 eV, and r²SCAN shows that the coarser mesh displaces its structure, that is corrected in the same way."}, "structure": {"cell": {"a": 6.052}, "sites": [["Os", "4a", 0, 0, 0], ["Se", "8c", 0.3806, 0.3806, 0.3806]], "relaxed_in": "B3LYP", "starting_structure": "a measured one from the Crystallography Open Database", "before_relaxation": {"space_group": "Pa-3", "cell": {"a": 5.946}, "sites": [["Os", "4a", 0, 0, 0], ["Se", "8c", 0.382, 0.382, 0.382]]}}, "values": {"volume_Å3_per_atom": 18.47, "density_g_per_cm3": 10.44, "formation_energy_eV_per_atom": -0.243, "band_gap_eV": 1.22, "least_direct_gap_eV": 1.38, "magnetic_order": "none"}, "measured": ["Measured at an unlisted temperature: a = 5.946 Å (Stassen and Heyding, Canadian Journal of Chemistry, 1968; COD 9012407). The relaxed volume is 5.4% larger. In the measured cell, the relaxed fractional coordinates put every atom within 0.02 Å of its measured place."], "notes_on_the_results": {"notes": ["Relaxed OsSe₂: space group Pa-3, 12 atoms in the primitive cell, 18.47 Å³ per atom, 10.44 g/cm³", "Neighbours: Os has 6 Se at 2.52 Å [OsSe₆ octahedron, angles 85 to 95°]. Se has 1 Se at 2.50 Å and 3 Os at 2.52 Å.", "Formation energy: −0.243 eV per atom, from hcp Os (space group P6_3/mmc) and trigonal Se (space group P3_121).", "Magnetism: no moments. No lower state with moments came from a search in r²SCAN, or from a start with high spins in B3LYP.", "r²SCAN had relaxed the crystal to 17.78 Å³ per atom.", "Band gap (B3LYP): 1.22 eV, indirect, from a point near k = (0.43, 0, 0) to Γ. The least direct gap is 1.38 eV, at Γ. On this structure r²SCAN's gap is 0.21 eV, and its least direct gap is 0.49 eV. Here k is in the reciprocal axes of the conventional cell."]}, "run_times": {"this_calculation": ["r²SCAN single point, 7 runs (12 atoms): from 5 s (54 k-points) to 25 s (250 k-points, spin-polarised, light settings) on 4 vCPUs, summing to 83 s.", "r²SCAN relaxation (12 atoms, 250 k-points, 5 steps): 14 s on 4 vCPUs (AMD EPYC 9R14).", "r²SCAN+U single point, 2 runs (12 atoms): 7 s (54 k-points, spin-polarised) and 11 s (250 k-points) on 4 vCPUs (AMD EPYC).", "B3LYP single point, 3 runs (12 atoms): from 42 s (5×5×5 k-mesh) to 1.9 min (54 k-points, spin-polarised) on 16 vCPUs, summing to 3.5 min.", "B3LYP single point, 2 runs (12 atoms, 54 k-points): 58 s (spin-polarised) and 66 s on 16 vCPUs (AMD EPYC).", "PBEsol+U single point (12 atoms, 3×3×3 k-mesh, spin-polarised): 6 s on 4 vCPUs (AMD EPYC).", "B3LYP relaxation (12 atoms, 54 k-points, 5 steps): 44 s on 16 vCPUs (AMD EPYC).", "r²SCAN single point with band energies, 3 runs (12 atoms, 5×5×5 k-mesh): from 6 s (bands at 18 k-points) to 11 s (bands at 48 k-points) on 4 vCPUs (AMD EPYC), summing to 23 s.", "B3LYP single point with band energies (12 atoms, 5×5×5 k-mesh, bands at 1 k-point): 87 s on 16 vCPUs (Intel Xeon).", "Together these used 2.2 vCPU-hours."]}}